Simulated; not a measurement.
{"formula": "AgAu3Zn2", "space_group": "Cmmm", "property": "optical response and colour of a metal", "method": {"name": "r²SCAN", "program": "dft", "known_error": "In our tests on 21 metals, its reflectance near 633 nm missed the measured one by 4 percentage points in the median, but by 19 to 28 in copper, TiN and AuAl₂, and in an earlier test by 38 in VN."}, "notes": ["The spectrum is that of independent particles, without local fields or spin–orbit coupling. The free electrons' damping isn't calculated, but taken as 0.1 eV. The transitions between bands are smeared by 0.1 eV, and their lifetimes, which would smooth peaks and dips, are left out.", "A reflectance is a flat surface's at normal incidence, and the colour is that of its mirror reflection in daylight. They and ε are means over polarisations. The film is free-standing and has that mean ε, and the sunlight is AM1.5G. The sphere is far smaller than the wavelength, and a value for a range is a mean over photon energy.", "r²SCAN puts the filled d bands of Au too high, so any transitions from them begin too low, in a true metal by some tenths of an eV.", "The lowest plasmon is taken as the first energy at which ε₁ rises through zero with an ε₂ under 2, or under 5 if that zero is sharp."], "structure": {"cell": {"a": 4.61, "b": 13.73, "c": 3.087}, "sites": [["Ag", "2a", 0, 0, 0], ["Au", "2c", 0.5, 0, 0.5], ["Au", "4j", 0, 0.1803, 0.5], ["Zn", "4i", 0, 0.3418, 0]], "relaxed_in": "r²SCAN", "starting_structure": "a calculated one from the Alexandria database"}, "values": {"unscreened_plasma_energy_of_free_electrons_eV": 8.23, "least_unscreened_plasma_energy_over_polarisations_eV": 7.78, "polarisation_of_plasmon_and_onset": "none, as they are those of the mean ε", "lowest_plasmon_eV": null, "interband_onset_eV": null, "reflectance_percent": {"450 nm": 62, "550 nm": 77, "633 nm": 85, "650 nm": 86}, "permittivity_at_633_nm": {"ε1": -18, "ε2": 7.4}, "interband_ε2": {"0.5 eV": 79, "0.75 eV": 66, "1 eV": 26, "1.25 eV": 13, "1.5 eV": 7.9, "2 eV": 6.4, "3 eV": 6.9, "5 eV": 4.0}, "plasmonic_quality_−ε1/ε2_at_633_nm": 2.4, "colour_CIELAB": {"L*": 90, "a*": 3, "b*": 12, "C*": 12}, "sunlight_absorbed_by_an_opaque_piece_percent": 17, "daylight_through_a_10_nm_film_percent": 39, "width_of_hyperbolic_range_eV": 0.0, "absorption_of_a_small_sphere_in_water_um2_per_um3": {"400 to 700 nm": 21, "700 to 1350 nm": 1.2}, "mean_interband_ε2_from_800_to_2500_nm": 36}, "ground_state": {"method": "r²SCAN", "program": "dft", "energy_above_hull_meV_per_atom": 19, "magnetic_order": "none"}, "notes_on_the_results": {"notes": ["The free electrons' plasma energy is 8.23 eV (8.3 along a, 7.8 along b and 8.6 along c). The mean ε₁ first rises through zero at 6.02 eV, but with an ε₂ of 3.5 that is too damped to count as a plasmon. With such a loss a zero counts only if its width is under a fifth of its energy, and this one's width is more than that energy. The mean ε has no plasmon up to 22 eV.", "Up to 8 eV, the mean ε₂ of the transitions between bands has a local peak of 8.0 at 2.8 eV. It is already over 1 at 0.3 eV, the lowest energy that is looked at, so no onset is given.", "At 633 nm, depending on the polarisation, it reflects 81% along a, 84% along b and 90% along c, a contrast of 9 points.", "The absorption of a small sphere of it in water has no strong, clear peak between 0.5 and 5 eV, but rises to 98 μm² per μm³ by 5 eV. The sphere's plasmon needs ε₁ near −3.5 and a small ε₂.", "From 5.82 eV to 6.28 eV, ε₁ is negative for one polarisation and positive for another. But to count as hyperbolic it has to be larger in size than ε₂ in both, and no such range is 0.05 eV wide. Within that stretch it comes nearest at 6.00 eV, where ε is −0.15 + 3.3i along a, −0.07 + 3.5i along b and 0.17 + 3.8i along c."]}, "run_times": {"this_property": ["r²SCAN single point with independent-particle optics (6 atoms, 640 k-points, 160-point k-mesh for the optics, 82 bands, k·p interpolation between the k-points): 56 s on 4 vCPUs (AMD EPYC)."]}}